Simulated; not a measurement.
{"formula": "C15H16ClN3O4", "space_group": "P-1", "property": "effective masses", "method": {"name": "r²SCAN+rVV10 without spin–orbit coupling or phonons, as the bare bands' conductivity masses, averaged over each edge's carriers at 300 K", "program": "The DFT code and BoltzTraP2 26.3.1"}, "notes": ["A carrier's mass is the harmonic mean over directions.", "The distance to the next band is the least at one k-point, among the states within 0.1 eV of the edge.", "A density-of-states mass gives the effective density of states at 300 K, and can lie under the conductivity mass where a band isn't parabolic.", "Values are capped at 50 mₑ. A heavier mass is only rough, and the interpolation's noise can make it far too light.", "Coordinates of k are in the reciprocal axes of the conventional cell.", "The remaining notes are on the crystal's structure and ground state.", "In a crystal of molecules, the gap in r²SCAN+rVV10 was typically 35 to 45% narrower than by G₀W₀ in our tests."], "values": {"electron_mass_mₑ": "over 50", "electron_masses_by_direction_mₑ": {"at 19° from [11−1]": "over 50", "at 10° from [101]": "over 50", "at 19° from the normal to the ac plane": "over 50"}, "electron_density_of_states_mass_mₑ": 16, "effective_density_of_conduction_states_at_300_K_per_cm3": 1.6e+21, "conduction_bottom_at": "Γ", "distance_to_the_next_conduction_band_eV": 0.11, "hole_mass_mₑ": 9.9, "hole_masses_by_direction_mₑ": {"at 11° from [1−10]": 4.5, "at 20° from c": 18, "at 11° from [11−1]": 39}, "hole_density_of_states_mass_mₑ": 7.6, "effective_density_of_valence_states_at_300_K_per_cm3": 5.3e+20, "valence_top_at": "zone-boundary point k = (0.5, 0.5, 0)", "distance_to_the_next_valence_band_eV": 0.08}, "structure": {"cell": {"a": 8.505, "b": 8.566, "c": 11.506, "alpha": 70.51, "beta": 73.29, "gamma": 73.05}, "sites": [["C", "2i", -0.0065, 0.1123, 0.1118], ["C", "2i", 0.0625, 0.3257, 0.9031], ["C", "2i", 0.1105, 0.2149, 0.0132], ["C", "2i", 0.1682, 0.4256, 0.8136], ["C", "2i", 0.2703, 0.1039, 0.6542], ["C", "2i", 0.262, 0.9975, 0.586], ["C", "2i", 0.2784, 0.3095, 0.2556], ["C", "2i", 0.2698, 0.2046, 0.0315], ["C", "2i", 0.3256, 0.4131, 0.8335], ["C", "2i", 0.3548, 0.1629, 0.2216], ["C", "2i", 0.3801, 0.3021, 0.9413], ["C", "2i", 0.3924, 0.0589, 0.7217], ["C", "2i", 0.3778, 0.8474, 0.5853], ["C", "2i", 0.4462, 0.7169, 0.0416], ["C", "2i", 0.4974, 0.1938, 0.3468], ["H", "2i", 0.0268, 0.865, 0.7964], ["H", "2i", 0.0599, 0.6677, 0.1117], ["H", "2i", 0.0409, 0.9753, 0.1252], ["H", "2i", 0.1285, 0.855, 0.9136], ["H", "2i", 0.1308, 0.5095, 0.7272], ["H", "2i", 0.1673, 0.4012, 0.2321], ["H", "2i", 0.1641, 0.035, 0.5331], ["H", "2i", 0.1788, 0.2219, 0.6547], ["H", "2i", 0.257, -0.0009, 0.1896], ["H", "2i", 0.3362, 0.4212, 0.3751], ["H", "2i", 0.3649, 0.6689, 0.1316], ["H", "2i", 0.3765, 0.7628, 0.5338], ["H", "2i", 0.3908, 0.8505, 0.0024], ["H", "2i", 0.407, 0.1322, 0.7769], ["H", "2i", 0.411, 0.4861, 0.7619], ["H", "2i", 0.4456, 0.6484, 0.9766], ["O", "2i", 0.0159, 0.6849, 0.5244], ["O", "2i", 0.1218, 0.6621, 0.3146], ["O", "2i", 0.1869, 0.8686, 0.3775], ["O", "2i", 0.3063, 0.5769, 0.4547], ["N", "2i", 0.3233, 0.0909, 0.1417], ["N", "2i", 0.3671, 0.3272, 0.3307], ["N", "2i", 0.4925, 0.0902, 0.2796], ["Cl", "2i", 0.1555, 0.6988, 0.4182]], "relaxed_in": "r²SCAN+rVV10", "starting_structure": "a measured one from the Crystallography Open Database"}, "ground_state": {"method": "r²SCAN+rVV10", "program": "dft", "energy_above_hull_meV_per_atom": 416, "magnetic_order": "none"}, "notes_on_the_results": {"notes": ["Electrons, whose edge lies at Γ: 64 mₑ at 19° from [11−1], 210 at 10° from [101] and 650 at 19° from the normal to the ac plane, with a harmonic mean of 140. Their density-of-states mass, with all bands and valleys, is 16.2 mₑ. At the edge's own wavevector, the next band lies 0.16 eV higher. Among the states within 0.1 eV of the edge, that vertical distance falls to about 0.11 eV."], "on_the_method": {"known_error": "We have no test on crystals of molecules or on bands as narrow as its electrons' and holes', whose masses depend strongly on the functional, and whose real carriers often hop as small polarons."}}, "run_times": {"this_property": ["r²SCAN+rVV10 single point with band energies, 4 runs (78 atoms, 18 k-points): from 38 s (bands at 38 k-points) to 3.0 min (bands at 320 k-points) on 16 vCPUs (Intel Xeon), summing to 9.0 min.", "BoltzTraP2, band interpolation and Boltzmann transport (78 atoms, 4 bands, 230 irreducible k-points): 2 s on 4 vCPUs (AMD EPYC).", "Together these used 2.4 vCPU-hours."]}}